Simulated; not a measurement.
{"formula": "MnAl3", "space_group": "I4/mmm", "property": "surface energy and work function", "of": {"face": "(1 0 1)", "termination": "half a plane of Al, with Al at 0.86 Å and Mn at 1.72 Å beneath it as cut"}, "method": {"name": "r²SCAN on a slab", "program": "dft", "known_error": "In our r²SCAN tests on four faces of Fe and Ni, work functions were 0.25 to 1.0 eV too low, and Fe's mean surface energy matched measurement; other magnets' are untested."}, "notes": ["The slab was started in the crystal's magnetic order, and no other was tried at the face.", "The surface stress is rough: in our test on one face of a metal, it went from 0.8 to 1.9 N/m with the mesh and the thickness.", "The moments are sizes, for each element's outermost atoms, however deep those lie. Each is within a sphere whose radius is about 0.4 of its atom's shortest bond, so a change in that bond at the face changes the value by that alone.", "The cut leaves half of one plane on each side, and a face that ends in a whole plane can have very different values.", "The cut breaks 35.9 Al–Al (2.71 to 2.74 Å) and 23.9 Mn–Al (2.71 to 2.74 Å) bonds per nm², for the two new faces together.", "The slab is bare and stoichiometric. A learned potential (PET-OMat) chose its cut and starting positions, from which r²SCAN relaxed it. A reconstruction may have been missed, and no other thickness was tried.", "The remaining notes are on the crystal's structure and ground state.", "r²SCAN can give a metal moments that are too large, or that the real one lacks, and can choose the wrong order."], "values": {"surface_energy_J_per_m2": 1.33, "work_function_eV": 4.16, "tensile_surface_stress_averaged_over_directions_N_per_m": 2.2, "outer_atoms_move_out_from_slab_middle_A": {"Al": -0.08}, "moment_within_spheres_of_topmost_atoms_μB": {"Mn": 3.17}, "their_moment_within_spheres_in_the_crystal_μB": {"Mn": 2.91}}, "structure": {"cell": {"a": 3.827, "c": 7.852}, "sites": [["Mn", "2a", 0, 0, 0], ["Al", "2b", 0, 0, 0.5], ["Al", "4d", 0, 0.5, 0.25]], "relaxed_in": "r²SCAN", "starting_structure": "a calculated one from the Open Quantum Materials Database", "slab": {"atoms": 64, "thickness_A": 13.8, "surface_cell": {"a": 7.65, "b": 8.74, "gamma": 90.0}}}, "ground_state": {"method": "r²SCAN", "program": "dft", "energy_above_hull_meV_per_atom": 4, "magnetic_order": "antiferromagnetic"}, "notes_on_the_results": {"notes": ["Another cut of this face gives 1.51 J/m², as the mean of its two sides."]}, "run_times": {"this_property": ["The learned potential PET-OMat, first guess at the structure, which DFT may not use (8 atoms): 7 s on 4 vCPUs (Intel Xeon).", "The learned potential PET-OMat, screening and relaxations of candidate slabs, 3 runs (at most 96 atoms): from 35 s (1 face) to 2.0 min (13 faces) on 16 vCPUs, summing to 3.3 min.", "r²SCAN relaxation in a fixed cell (40 atoms, 28 k-points, spin-polarised, cell with vacuum, 5 steps): 4 s on one H100 GPU.", "r²SCAN single point (40 atoms, 60 k-points, spin-polarised, cell with vacuum): 39 s on 16 vCPUs (Intel Xeon Platinum 8488C).", "r²SCAN single point, 2 runs (spin-polarised): 38 s (8 atoms, 1,800 k-points) and 1.8 min (16 atoms, 1,064 k-points) on 4 vCPUs (Intel Xeon Platinum 8488C).", "r²SCAN relaxation in a fixed cell, 3 runs (spin-polarised, cell with vacuum): from 10 s (16 atoms, 100 k-points, 4 steps) to 2.4 min (64 atoms, 25 k-points, 5 steps) on 16 vCPUs, summing to 3.8 min.", "r²SCAN single point, 5 runs (spin-polarised): from 7 s (8 atoms, 2,025 k-points) to 3.7 min (64 atoms, 56 k-points, cell with vacuum) on 16 vCPUs (Intel Xeon), summing to 6.0 min.", "Together these used 3.8 vCPU-hours and 4 s of an H100.", "These runs were for 4 cuts of its faces together."]}}